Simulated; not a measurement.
{"formula": "GdHg", "space_group": "Pm-3m", "property": "orbital make-up of the electronic states", "method": {"name": "r²SCAN, with Löwdin's projections of the states", "program": "our DFT code", "known_error": "In our tests on 61 crystals, our DFT code and VASP agreed within 0.05 eV on a centre and 1 point on a share nine times in ten, but another choice of orbitals often changes a share by 10 to 60% of itself, and typically moves a centre by 0.1 eV, or by 0.3 for an early metal's d and 0.7 for a metal's p."}, "notes": ["Our DFT code projects the states on free atoms' orbitals, made orthogonal by Löwdin's method, and our own script averages over energy, so counts and shares are approximate.", "A shell's centre is the mean energy of the middle 80% of its filled states, over all its element's atoms, and its marks are the means around their 10% and 90% points. Its count includes its share of the bonds, so a formally empty shell has one too.", "r²SCAN puts Gd's filled 4f states about 3 eV too high, and its empty ones too low.", "Energies are from the Fermi level, and states are counted down to −12 eV, or −17 for Gd 5d and Hg 5d. A shell may have gaps between its marks, so its centre is a mean and needn't be a level. Weight in a distant band can pull a mark far out, and the centre too.", "Densities of states are of both spins, and are converged to about 5%, except beside narrow peaks and in dips. Those at the Fermi level are averaged over about 0.1 eV, so beside a steep edge they take in its tail.", "The rest of the states lies in shells that aren't named, such as most elements' outer s, or in no orbital, as between the atoms. Most metals' empty p shells aren't projected on, so their neighbours' counts and shares take in part of that weight.", "The d shell of Gd is wide enough to take in part of the neighbours' states, so its weight in the filled states and at the Fermi level can be too high.", "These states are calculated without spin–orbit coupling, which would split Gd 4f and Hg 5d.", "The remaining notes are on the crystal's structure and ground state.", "r²SCAN can choose the wrong magnetic order in a metal."], "values": {"filled_shells": {"Gd 5d": {"electrons_per_atom": 2.5, "centre_eV": -1.73, "lower_mark_eV": -6.2, "upper_mark_eV": -0.2}, "Gd 4f": {"electrons_per_atom": 7.0, "centre_eV": -5.7, "lower_mark_eV": -5.8, "upper_mark_eV": -5.7}, "Hg 5d": {"electrons_per_atom": 9.8, "centre_eV": -7.62, "lower_mark_eV": -7.9, "upper_mark_eV": -7.3}}, "states_at_the_fermi_level_per_eV_per_atom": 0.66, "mean_states_per_eV_per_atom_in_ranges_from_the_fermi_level": {"−1.5 to 0 eV": 0.76, "−0.3 to 0 eV": 1.17, "0 to 0.3 eV": 0.48, "0 to 1.5 eV": 2.07}, "shares_at_the_fermi_level_percent": {"Gd 5d": 72, "Gd 4f": 3, "Hg 5d": 2, "the rest": 23}, "states_at_the_fermi_level_per_eV_per_atom_of_its_element": {"Gd 5d": 0.95, "Gd 4f": 0.045, "Hg 5d": 0.023}}, "structure": {"cell": {"a": 3.731}, "sites": [["Gd", "1a", 0, 0, 0], ["Hg", "1b", 0.5, 0.5, 0.5]], "relaxed_in": "r²SCAN", "starting_structure": "a measured one from the Crystallography Open Database"}, "ground_state": {"method": "r²SCAN", "program": "our DFT code", "energy_above_hull_meV_per_atom": 0, "magnetic_order": "ferromagnetic"}, "notes_on_the_results": {"notes": ["Within 1.5 eV of the Fermi level the density of states, per eV and atom and averaged over about 0.1 eV, is highest (12.77) at +1.45 eV. Within 1.5 eV of the Fermi level it is lowest (0.34) at +0.30 eV."]}, "run_times": {"this_property": ["Our DFT code, r²SCAN single point with density of states (2 atoms, 10×10×10 k-mesh, 18×18×18 k-mesh for the density of states, spin-polarised): 20 s on 4 vCPUs (AMD EPYC)."]}}